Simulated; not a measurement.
{"material": "amorphous Al₇₄Si₂₆ oxide", "family": "silicate, aluminate and oxynitride glasses", "design": {"Al": 74, "Mg": 0, "Sr": 0, "La": 0, "Y": 0, "Sc": 0, "Ta": 0, "Ti": 0, "nitrogen": 0}, "nominal_atomic_percent": {"Al": 28.14, "Si": 9.89, "O": 61.98}, "method": "A learned potential (a NEP fitted to r²SCAN) cooled 16 melts of about 398 atoms from 3460 K at 7 K/ps in LAMMPS. Anions were kept from pairing in the melts, and any percentage of N in the name is of the anions. The densities and neighbours are the potential's, at 300 K, over the 16 that stayed amorphous. The mean coordination counts the anions around a cation, which lie within 2.4 Å of Al and 2.1 Å of Si. The neighbours are counted in the same way. The rest are means over small cells, which the potential quenched faster. r²SCAN in the DFT code relaxed the atoms without spin, in a cell whose volume the potential had set, and HSE06 was run on the result. A gap lies between a cell's highest filled and lowest empty levels at Γ, so tail and defect states count. The formation energy is from the elements' crystals and O₂ and N₂ molecules, with no correction. The quench is many orders of magnitude faster than any real melt's, and the glass has no hydrogen or pores, so a deposited film may be denser or lighter. This composition may crystallise or unmix when it is really melted.", "check_against_measurements": {"summary": "This method's density was compared with 56 measurements on bulk silicate, aluminate and oxynitride glasses, of which 23 were new after the potential's last refit. It was 4% low on average and 11% low at worst, in the only glass with Ta, and a change between two glasses was off by 3.7% (root mean square). Only one glass had Ti, and every one with nitrogen also had Mg, Sr, Sc, Y or La. The number density is the same quantity over the known mean mass, so it has the same errors. No deposited film was compared, and nor was any gap, formation energy or coordination number.", "properties": {"density": {"bar": "met", "least_change_taken_as_resolved": "8%"}, "number density": {"bar": "met", "least_change_taken_as_resolved": "8%"}}}, "density_g_per_cm3": {"mean": 2.739, "standard_error": 0.011}, "atoms_per_nm3": {"mean": 81.315, "standard_error": 0.321}, "mean_coordination": {"mean": 4.32, "standard_error": 0.011}, "formation_energy_ev_per_atom": {"mean": -3.051, "standard_error": 0.006}, "r2scan_gap_ev": {"mean": 4.242, "standard_error": 0.144}, "hse06_gap_ev": {"mean": 5.338, "standard_error": 0.142}, "each_glass_density_g_per_cm3": [2.737, 2.695, 2.762, 2.736, 2.767, 2.721, 2.778, 2.662, 2.73, 2.721, 2.835, 2.774, 2.732, 2.677, 2.714, 2.782], "neighbours": {"Al": {"O": {"number": 4.429, "distance_angstrom": 1.824}}, "Si": {"O": {"number": 4.011, "distance_angstrom": 1.634}}}, "small_cells": {"asked": 6, "relaxed": 6, "with_hse06": 6, "whose_relaxation_ended_early": 0, "with_crystalline_order": 0}, "run_times": ["a learned potential's quench at 7 K/ps in LAMMPS, 4 melts to a run, 4 runs (397 to 400 atoms): 3,901 to 3,987 s each on 4 vCPUs (AMD EPYC).", "a learned potential's quench of 6 small cells in LAMMPS (79 atoms): 285 s on 4 vCPUs (AMD EPYC).", "r²SCAN relaxation, 6 runs (79 to 84 atoms): 10 to 56 s each on 16 vCPUs (AMD EPYC).", "r²SCAN single point, 6 runs (79 to 84 atoms): 5 to 10 s each on 16 vCPUs (AMD EPYC, Intel Xeon).", "HSE06 single point, 6 runs (79 to 84 atoms): 12 to 25 s each on 16 vCPUs (AMD EPYC, Intel Xeon)."]}